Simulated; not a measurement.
{"formula": "CsMoO3(IO3)", "space_group": "Pna2_1", "property": "spin–orbit splittings at the band edges", "method": {"name": "r²SCAN with spin–orbit coupling", "program": "dft", "known_error": "In our tests on 11 semiconductors with no atom heavier than tellurium, r²SCAN's split-off energies were typically 5% under the measured ones (in Carrier and Wei, arXiv:cond-mat/0403409), while its gaps are usually too narrow, and its spin splittings have had only one test against measurement (Sakano et al., arXiv:1205.3005)."}, "notes": ["The bands, and so the gap, were made self-consistent with spin–orbit coupling, with no atom moved.", "Coordinates of k are in the reciprocal axes of the conventional cell.", "The remaining notes are on the crystal's structure and ground state.", "The gap in r²SCAN is typically 20 to 30% too narrow, by our tests."], "values": {"r²SCAN_gap_without_the_coupling_eV": 2.86, "r²SCAN_gap_with_the_coupling_eV": 2.86, "valence_top_at": "near k = (0, 0.17, 0)", "conduction_bottom_at": "Γ", "valence_spin_splitting_meV": 5, "valence_spin_splitting_coefficient_α_eV_Å": 0.08, "conduction_spin_splitting_meV": 0, "conduction_spin_splitting_coefficient_α_eV_Å": "under 0.05"}, "measured": ["Measured: band gap 3.1 eV (approximate)."], "structure": {"cell": {"a": 7.926, "b": 10.492, "c": 7.44}, "sites": [["Cs", "4a", 0.0151, 0.1225, 0], ["Mo", "4a", 0.0063, 0.4718, 0.2302], ["I", "4a", 0.2255, 0.7393, 0.0571], ["O", "4a", 0.0569, 0.51, 0.9683], ["O", "4a", 0.0727, 0.1582, 0.5457], ["O", "4a", 0.1385, 0.6425, 0.671], ["O", "4a", 0.1399, 0.6546, 0.2544], ["O", "4a", 0.1896, 0.3862, 0.2619], ["O", "4a", 0.2165, 0.3835, 0.6767]], "relaxed_in": "r²SCAN", "starting_structure": "a measured one from the Crystallography Open Database"}, "ground_state": {"method": "r²SCAN", "program": "dft", "energy_above_hull_meV_per_atom": 0, "magnetic_order": "none"}, "notes_on_the_results": {"notes": ["Without the coupling, neither edge is a threefold level that lies clear of the other bands, so no split-off energy is given.", "Spins at the valence edge: the band's two branches lie 4.7 meV apart. The edge lies 0.100 Å⁻¹ from Γ, where time reversal makes them meet, and 1.0 meV higher than the band there. Near Γ they part by 2αk, with a linear coefficient α of 0.08 eV Å along [1 0 0] and next to nothing across it. The edge was found in a direction in which α is under 0.05 eV Å. The spins keep mostly to one axis, along [0 1 0]. Their component along it makes up 92% of their squared length, with each direction of k weighted by its splitting squared. Rashba's pattern makes up 77% of the spins' squared length, with the same weights.", "Spins at the conduction edge: the band's two branches lie within 1 meV of each other. Near Γ they have no splitting that is linear in k, or one with a coefficient under 0.05 eV Å. The fit gives about 0.024, which is too small to be resolved here."]}, "run_times": {"this_property": ["r²SCAN+SOC single point with band energies (36 atoms, 3×3×3 k-mesh, with a search for the band edges over many further k-points): 3.8 min on 16 vCPUs (AMD EPYC)."]}}